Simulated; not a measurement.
{"formula": "SrRhPdGa2", "space_group": "P4/nmm", "property": "optical response and colour of a metal", "method": {"name": "r²SCAN", "program": "dft", "known_error": "In our tests on 21 metals, its reflectance near 633 nm missed the measured one by 4 percentage points in the median, but by 19 to 28 in copper, TiN and AuAl₂, and in an earlier test by 38 in VN."}, "notes": ["The spectrum is that of independent particles, without local fields or spin–orbit coupling. The free electrons' damping isn't calculated, but taken as 0.1 eV. The transitions between bands are smeared by 0.1 eV, and their lifetimes, which would smooth peaks and dips, are left out.", "A reflectance is a flat surface's at normal incidence, and the colour is that of its mirror reflection in daylight. They and ε are means over polarisations. The film is free-standing and has that mean ε, and the sunlight is AM1.5G. The sphere is far smaller than the wavelength, and a value for a range is a mean over photon energy.", "The lowest plasmon is taken as the first energy at which ε₁ rises through zero with an ε₂ under 2, or under 5 if that zero is sharp. The strongest peak of energy loss can lie far higher. Over 8 eV ε₁ often grazes zero, so the plasmon can be many eV wide, and another zero could have counted. Its energy hasn't been tested against measurement."], "values": {"unscreened_plasma_energy_of_free_electrons_eV": 4.59, "least_unscreened_plasma_energy_over_polarisations_eV": 3.27, "polarisation_of_plasmon_and_onset": "across c", "lowest_plasmon_eV": 12.0, "interband_onset_eV": null, "reflectance_percent": {"450 nm": 54, "550 nm": 58, "633 nm": 63, "650 nm": 64}, "permittivity_at_633_nm": {"ε1": -8.7, "ε2": 13}, "interband_ε2": {"0.5 eV": 92, "0.75 eV": 47, "1 eV": 37, "1.25 eV": 26, "1.5 eV": 20, "2 eV": 12, "3 eV": 7.7, "5 eV": 3.7}, "plasmonic_quality_−ε1/ε2_at_633_nm": 0.68, "colour_CIELAB": {"L*": 81, "a*": 3, "b*": 4, "C*": 5}, "sunlight_absorbed_by_an_opaque_piece_percent": 33, "daylight_through_a_10_nm_film_percent": 35, "width_of_hyperbolic_range_eV": 0.0, "absorption_of_a_small_sphere_in_water_um2_per_um3": {"400 to 700 nm": 25, "700 to 1350 nm": 5.0}, "mean_interband_ε2_from_800_to_2500_nm": 40}, "structure": {"origin_choice": 2, "cell": {"a": 4.402, "c": 10.019}, "sites": [["Sr", "2c", 0.25, 0.25, 0.2482], ["Rh", "2c", 0.25, 0.25, 0.6224], ["Pd", "2a", 0.75, 0.25, 0], ["Ga", "2b", 0.75, 0.25, 0.5], ["Ga", "2c", 0.25, 0.25, 0.8721]], "relaxed_in": "r²SCAN", "starting_structure": "a calculated one from the Open Quantum Materials Database"}, "ground_state": {"method": "r²SCAN", "program": "dft", "energy_above_hull_meV_per_atom": 35, "magnetic_order": "none"}, "notes_on_the_results": {"notes": ["The free electrons' plasma energy is 4.59 eV (5.1 across c and 3.3 along c). The plasmon is given for light polarised across c, where the crystal conducts best. That polarisation's ε₁ first rises through zero at 5.16 eV, but with an ε₂ of 3.2 that is too damped to count as a plasmon. With such a loss a zero counts only if its width is under a fifth of its energy, and this one's width is 2.50 eV. The lowest zero that is sharp, or has little loss, is the plasmon at 12.00 eV.", "For light polarised across c, the ε₂ of the transitions between bands is already over 1 at 0.3 eV, the lowest energy that is looked at, so no onset is given. A clear window, in which it stays under 1 just above the plasmon, is looked for only where the plasmon lies under 5 eV.", "At 633 nm, depending on the polarisation, it reflects 61% across c and 67% along c, a contrast of 6 points.", "Between 0.5 and 5 eV, a small sphere of it in water absorbs with its most prominent peak at 4.84 eV, where its cross-section for each volume is 84 μm² per μm³ and ε is −0.73 + 3.7i for the polarisation that absorbs most. The sphere's plasmon needs ε₁ near −3.5 and a small ε₂.", "From 5.16 eV to 5.76 eV, ε₁ is negative for one polarisation and positive for another, and that is the widest of several such stretches. But to count as hyperbolic it has to be larger in size than ε₂ in both, and no such range is 0.05 eV wide. Within that stretch it comes nearest at 5.60 eV, where ε is 1.0 + 3.3i across c and −0.55 + 3.6i along c."]}, "run_times": {"this_property": ["r²SCAN single point with independent-particle optics (10 atoms, 294 k-points, 147-point k-mesh for the optics, 163 bands, k·p interpolation between the k-points): 68 s on 4 vCPUs (AMD EPYC)."]}}